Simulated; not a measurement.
{"formula": "YWN3", "space_group": "P2_1/m", "property": "Seebeck coefficient against doping and temperature", "of": {"carriers": "electrons"}, "method": {"name": "Boltzmann equation at a constant relaxation time, on r²SCAN's bands with spin–orbit coupling", "program": "The DFT code and BoltzTraP2 26.3.1", "known_error": "In our only tests with gaps over 1 eV in r²SCAN, on three oxides and TiCoSb, whose gaps reach 2.2 eV, it fell short of all 14 measured coefficients, typically by a third."}, "notes": ["BoltzTraP2 interpolated the bands from 390 k-points that symmetry leaves distinct, and misses further points near the edges by about 1 meV.", "Each mass is that of one parabolic band with as many electrons and the same conductivity or Seebeck coefficient.", "The values without an axis are for grains of all orientations side by side. In so low a symmetry the axes are the conductivity's principal ones, which are found anew at each doping and temperature.", "While one sign of carrier conducts, the coefficient depends on how the relaxation time changes with energy, and not on its length. The second set of values has scattering in proportion to the density of states, which in doped crystals missed measurements by more, nearly always falling short, and sometimes had the wrong sign.", "The highest power factor is sought among the dopings of 10¹⁷ to 10²¹ per cm³ that give the coefficient the carriers' own sign, and leave the Fermi level within 0.5 eV of the gap.", "Doping only moves the Fermi level in the static crystal's bands, which is crude at 10²¹ per cm³. Phonon drag and polarons are left out, and whether the crystal can be so doped or so heated isn't calculated.", "The remaining notes are on the crystal's structure and ground state.", "The gap in r²SCAN is typically 20 to 30% too narrow, by our tests."], "caution": "Some of these results are doubtful; see the notes after them.", "values": {"net_doping_per_cm3": [1e+18, 1e+19, 1e+20, 1e+21], "seebeck_coefficient_microvolt_per_K": {"300 K": [-446, -253, -93, -21], "600 K": [-539, -342, -160, -42], "900 K": [-594, -396, -207, -65]}, "seebeck_coefficient_with_scattering_by_density_of_states_microvolt_per_K": {"300 K": [-393, -204, -58, 6], "600 K": [-482, -287, -109, 2], "900 K": [-533, -336, -148, -7]}, "seebeck_coefficient_by_axis_microvolt_per_K": {"best conducting": {"300 K": [-447, -253, -93, -24], "600 K": [-540, -343, -161, -46], "900 K": [-596, -398, -209, -69]}, "second": {"300 K": [-445, -252, -92, -27], "600 K": [-537, -341, -159, -53], "900 K": [-593, -396, -208, -77]}, "third": {"300 K": [-448, -254, -94, 4], "600 K": [-539, -342, -159, -5], "900 K": [-589, -392, -199, -26]}}, "conductivity_over_relaxation_time_1e18_per_ohm_m_s": {"300 K": [0.042, 0.41, 3.9, 25], "600 K": [0.038, 0.38, 3.6, 24], "900 K": [0.035, 0.35, 3.3, 22]}, "conductivity_over_relaxation_time_by_axis_1e18_per_ohm_m_s": {"best conducting": {"300 K": [0.064, 0.63, 5.9, 39], "600 K": [0.059, 0.58, 5.6, 38], "900 K": [0.053, 0.53, 5.1, 35]}, "second": {"300 K": [0.037, 0.37, 3.4, 23], "600 K": [0.034, 0.34, 3.2, 22], "900 K": [0.031, 0.31, 2.9, 21]}, "third": {"300 K": [0.024, 0.24, 2.3, 12], "600 K": [0.023, 0.22, 2.1, 11], "900 K": [0.02, 0.2, 1.9, 9.7]}}, "undoped_seebeck_coefficient_microvolt_per_K": {"900 K": -271}, "undoped_seebeck_coefficient_with_scattering_by_density_of_states_microvolt_per_K": {"900 K": -907}, "undoped_seebeck_coefficient_by_axis_microvolt_per_K": {"best conducting": {"900 K": -414}, "second": {"900 K": -137}, "third": {"900 K": -158}}, "undoped_conductivity_over_relaxation_time_1e18_per_ohm_m_s": {"900 K": 0.00017}, "undoped_conductivity_over_relaxation_time_by_axis_1e18_per_ohm_m_s": {"best conducting": {"900 K": 0.00025}, "second": {"900 K": 0.00016}, "third": {"900 K": 0.00012}}, "undoped_carriers_of_each_sign_per_cm3": {"900 K": 3300000000000000.0}, "fermi_level_above_the_conduction_band_bottom_eV": {"300 K": [-0.07, 0.0, 0.1, 0.4], "600 K": [-0.2, -0.07, 0.08, 0.39], "900 K": [-0.35, -0.17, 0.04, 0.37]}, "conductivity_mass_in_electron_masses": {"300 K": [0.67, 0.68, 0.73, 1.1], "600 K": [0.73, 0.74, 0.78, 1.2], "900 K": [0.81, 0.81, 0.85, 1.3]}, "seebeck_mass_in_electron_masses": {"300 K": [0.69, 0.7, 0.71, 0.68], "600 K": [0.71, 0.71, 0.72, 0.71], "900 K": [0.72, 0.73, 0.73, 0.74]}, "highest_power_factor_over_relaxation_time_1e10_W_per_m_K2_s": {"300 K": 3.6, "600 K": 9.4, "900 K": 15}, "doping_at_that_power_factor_per_cm3": {"300 K": 5e+19, "600 K": 1e+20, "900 K": 2e+20}, "seebeck_coefficient_at_that_power_factor_microvolt_per_K": {"300 K": -138, "600 K": -142, "900 K": -154}, "gap_of_these_bands_eV": 1.75}, "structure": {"cell": {"a": 5.714, "b": 3.633, "c": 7.924, "beta": 108.28}, "sites": [["Y", "2e", 0.2015, 0.25, 0.3998], ["W", "2e", 0.3847, 0.25, 0.8197], ["N", "2e", 0.0728, 0.25, 0.6539], ["N", "2e", 0.5612, 0.25, 0.6637], ["N", "2e", 0.6324, 0.25, 0.0904]], "relaxed_in": "r²SCAN", "starting_structure": "a calculated one from the Materials Project"}, "ground_state": {"method": "r²SCAN", "program": "dft", "energy_above_hull_meV_per_atom": 36, "magnetic_order": "none"}, "notes_on_the_results": {"notes": ["The bands have a gap of 1.75 eV, against a gap of 1.75 eV without spin–orbit coupling.", "Within 0.3 eV of their bottom, the conduction bands have minima at Γ (one valley).", "The undoped values hang on the gap, and the coefficient above all on the assumption that electrons and holes have the same relaxation time. At 900 K they hold only for a perfect crystal, since a real one's defects can outnumber so few carriers. At 900 K the coefficient can be tens of μV/K off, since the sums count no state over 18 kT from the Fermi level. At 300 and 600 K the gap is too wide for the sums to give them.", "The remaining notes are on the crystal's structure and ground state.", "The crystal lies 36 meV per atom above another structure of this formula, one from our own calculations in space group Pnma."]}, "run_times": {"this_property": ["r²SCAN+SOC single point with band energies, 3 runs (10 atoms, 60 k-points): from 12 s (bands at 75 k-points) to 20 s (bands at 232 k-points) on 16 vCPUs, summing to 48 s.", "BoltzTraP2, band interpolation and Boltzmann transport (10 atoms, 7 bands, 390 irreducible k-points): 8 s on 4 vCPUs (AMD EPYC).", "BoltzTraP2, band interpolation and search for valleys (10 atoms, 7 bands, 390 irreducible k-points): 5 s on 4 vCPUs (AMD EPYC).", "Together these used 14 vCPU-minutes."]}}